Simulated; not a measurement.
{"title": "On amorphous AlOF, one Al atom takes 1 Cl in exchange for the surface's halide", "sort": "ligand exchange", "process": "A model of a step in thermal atomic layer etching. Materials and reagents are varied systematically, so this pair needn't be a known or workable etch.", "surface": "amorphous AlOF. The reacting atom is one of the top Al atoms, chosen for its bonds to F. As prepared it has 4 F and 2 O as neighbours, of which 1 F is terminal. But the starting surface here is a rebuilt form that a search found, 0.21 eV below the prepared one in r²SCAN+rVV10, in which the Al atom has 4 F and 2 O as neighbours. An O and an F have also traded sites about 5 Å from that atom, which gives 0.05 eV of that gain.", "notation": "Each energy is that of its equation's right side less the left, so it's negative where energy is released. What isn't in square brackets is a gas.", "series": [{"series": "On fluorides and fluorinated surfaces, a metal atom takes 1 Cl in exchange for the surface's halide", "what_changes": "the surface", "here": "amorphous AlOF"}, {"series": "On amorphous AlOF, one Al atom takes 1 of an anionic ligand in exchange for the surface's halide", "what_changes": "the ligand", "here": "Cl"}, {"series": "On amorphous AlOF, one Al atom takes one Cl after another", "what_changes": "their number", "here": 1}], "method": {"slab": "The slab is the lowest of 16 melts that were quenched within about 25 ps by the learned potential PET-MAD with D3(BJ). Both its sides were relaxed in r²SCAN+rVV10 before its lowest atoms were held. For this record DFT relaxed all but the 50 held atoms of the slab's 108 (Al₃₆O₃₆F₃₆), in a periodic cell of 11.80 by 11.80 Å at 90° (1.39 nm²) that is 30 Å high.", "dft": "Plane-wave PAW DFT in our DFT code, with a cutoff of 570 eV (around which the plane waves fade out), the Γ point alone, Gaussian smearing of 0.02 eV and a dipole correction. Each gas is one molecule in a box, at the same cutoff. Structures were converged on r²SCAN+rVV10's own forces, to 0.03 eV/Å unless a doubt says otherwise, by our optimiser, in which a learned potential only chooses the next point. Each energy is then a single point with a search for lower electronic states, magnetic ones included. The values in HSE06-D3(BJ), rev-vdW-DF2, RPBE and ωB97M-V are such single points on r²SCAN+rVV10's structures, and not those methods' own minima or saddles. RPBE has no dispersion term, so can put a state that dispersion binds, as it does a large adsorbed molecule, far too high.", "search": "Each changed surface was searched with the potential PET-MAD-S 1.6, learned from r²SCAN without spin, with D3(BJ) added, in 432 to 672 relaxations from random starts, short hot dynamics, ligands placed anew and hops of anions. Only forms in which every ligand is whole and bonded to the reacting atom, and no other metal atom has moved by over 1.6 Å, were counted. Those counts include a deeper search, from new starts and with more moves of anions, for the starting surface, the surface with 1 Cl on its Al atom and 1 F fewer and the surface without its Al atom and 3 F. The prepared surface stays the start unless DFT puts another form over 0.1 eV lower. A further search began from a form of the state before that DFT had relaxed. The vacancy was also searched without the limit on moves. More starts were then made from these states' forms and their relatives' (with other ligands, or more or fewer, on this slab or a like one), and most were first relaxed and ranked with a second learned potential. Such a start led DFT to the given form of [the starting surface], [the surface without its Al atom and 3 F] and [the surface without its Al atom and 3 F, with its other metal atoms free to change sites]. This record's counts and times leave out that ranking, and the starts that weren't kept. Molecules' shapes and spins were searched with the learned potential OrbMol-v2. DFT relaxed the lowest one or few of each, and its own lowest is given. A lower form may exist."}, "known_errors": ["This sort missed our check against the temperatures at which chlorosilanes and TiCl₄ begin to etch fluoride powders, which tests only an order. Over 17 cases, the energy of an atom's whole removal from one flat face in r²SCAN+rVV10 put 28 of 38 like pairs (74%) in the measured order, where the mark was 75% and chance gives 50%. Those cases rest on seven slabs, and no other ligand or sort of surface was tested.", "A search with twice the effort and another seed led DFT to a form of one of the changed surfaces over 0.1 eV lower in 11 of 46 repeated cases (by up to 1.33 eV). Those repeats were made without any deeper search. On halides, slabs with 1.5 to 2.1 times the atoms changed 12 cases' energies by 0.076 eV on average (2.1% of their mean size), and by at most 0.22. VASP, on the same structures and where it found the same total moments, changed 26 cases' energies by 0.035 eV on average (1.3% of their mean size), and by at most 0.18. A finer k-mesh changed 24 cases' energies by 0.007 eV on average (0.2% of their mean size), and by at most 0.08.", "With two or more ligands on the atom, one search alone can miss a far lower form. ", "Molecules and crystals passed our check of the changes between like cases, against measured or tabulated enthalpies, which include the vibrations that these energies lack. r²SCAN+rVV10's mean errors, with their shares of the enthalpies' mean size, were 0.17 eV (5%) for 19 sublimations of halides, 0.10 eV (9%) for 13 gaseous dimers and adducts, 0.31 eV (33%) for 9 gas reactions that each exchange two to four F for Cl (half of it from InF₃ alone) and 0.33 eV (35%) for 4 reactions that form gaseous acetylacetonates. In the first two groups its values mostly lie above the enthalpies. On r²SCAN+rVV10's structures the four shares were 4, 8, 50 and 52% in HSE06-D3(BJ); 11, 10, 39 and 46% in rev-vdW-DF2; 43, 42, 41 and 53% in RPBE; 4, 5, 35 and 24% in ωB97M-V.", "Energies are electronic ones, extrapolated to no smearing, with no zero-point, thermal or entropy terms and no spin–orbit coupling. They hold for this slab and coverage, and the slab's size wasn't varied for this case.", "These are differences between minima. No barrier was calculated, nor any decomposition of the ligands, and each gas is the one written molecule, though some would condense or form larger ones."], "doubts": ["An amorphous surface has many unlike sites, and this is one site of one small model."], "values": [{"quantity": "energy to take up the last ligand from its acid", "definition": "[the starting surface] + HCl → [the surface with 1 Cl on its Al atom and 1 F fewer] + HF", "eV": {"r²SCAN+rVV10": 0.29, "HSE06-D3(BJ)": 0.18, "rev-vdW-DF2": 0.33, "RPBE": 0.4, "ωB97M-V": 0.28}, "agreement": "The 4 methods with dispersion agree on the sign, and span 0.15 eV, or 52% of r²SCAN+rVV10's value. RPBE, without dispersion, has the same sign as r²SCAN+rVV10."}, {"quantity": "energy for the atom to leave with its ligands", "definition": "[the surface with 1 Cl on its Al atom and 1 F fewer] → [the surface without its Al atom and 3 F] + AlF₂Cl", "eV": {"r²SCAN+rVV10": 5.5, "HSE06-D3(BJ)": 5.21, "rev-vdW-DF2": 4.5, "RPBE": 2.59, "ωB97M-V": 5.34}, "agreement": "The 4 methods with dispersion agree on the sign, and span 1.00 eV, or 18% of r²SCAN+rVV10's value. RPBE, without dispersion, has the same sign as r²SCAN+rVV10."}, {"quantity": "energy for the atom to leave as its plain halide", "definition": "[the starting surface] → [the surface without its Al atom and 3 F] + AlF₃", "eV": {"r²SCAN+rVV10": 5.57, "HSE06-D3(BJ)": 5.24, "rev-vdW-DF2": 4.59, "RPBE": 2.79, "ωB97M-V": 5.41}, "agreement": "The 4 methods with dispersion agree on the sign, and span 0.98 eV, or 18% of r²SCAN+rVV10's value. RPBE, without dispersion, has the same sign as r²SCAN+rVV10."}, {"quantity": "energy of the whole removal from this site", "definition": "[the starting surface] + HCl → [the surface without its Al atom and 3 F] + AlF₂Cl + HF", "eV": {"r²SCAN+rVV10": 5.78, "HSE06-D3(BJ)": 5.39, "rev-vdW-DF2": 4.82, "RPBE": 2.99, "ωB97M-V": 5.62}, "agreement": "The 4 methods with dispersion agree on the sign, and span 0.96 eV, or 17% of r²SCAN+rVV10's value. RPBE, without dispersion, has the same sign as r²SCAN+rVV10."}, {"quantity": "energy of the vacancy's healing", "definition": "[the surface without its Al atom and 3 F] → [the surface without its Al atom and 3 F, with its other metal atoms free to change sites]", "eV": {"HSE06-D3(BJ)": -0.72, "rev-vdW-DF2": -0.57, "RPBE": -0.14, "ωB97M-V": -0.73}}, {"quantity": "dimerisation energy of the product", "definition": "2 AlF₂Cl → (AlF₂Cl)₂", "eV": {"r²SCAN+rVV10": -2.2, "HSE06-D3(BJ)": -2.05, "rev-vdW-DF2": -1.88, "RPBE": -1.54, "ωB97M-V": -2.08}, "agreement": "The 4 methods with dispersion agree on the sign, and span 0.32 eV, or 15% of r²SCAN+rVV10's value. RPBE, without dispersion, has the same sign as r²SCAN+rVV10."}, {"quantity": "energy to take up the last ligand from another reagent", "definition": "[the starting surface] + SiCl₄ → [the surface with 1 Cl on its Al atom and 1 F fewer] + SiFCl₃", "eV": {"r²SCAN+rVV10": -0.26, "HSE06-D3(BJ)": -0.26, "rev-vdW-DF2": -0.15, "RPBE": -0.06, "ωB97M-V": -0.25}, "agreement": "The 4 methods with dispersion agree on the sign, and span 0.11 eV, or 42% of r²SCAN+rVV10's value. RPBE, without dispersion, has the same sign as r²SCAN+rVV10."}, {"quantity": "energy of the whole removal from this site by that reagent", "definition": "[the starting surface] + SiCl₄ → [the surface without its Al atom and 3 F] + AlF₂Cl + SiFCl₃", "eV": {"r²SCAN+rVV10": 5.24, "HSE06-D3(BJ)": 4.96, "rev-vdW-DF2": 4.34, "RPBE": 2.53, "ωB97M-V": 5.1}, "agreement": "The 4 methods with dispersion agree on the sign, and span 0.90 eV, or 17% of r²SCAN+rVV10's value. RPBE, without dispersion, has the same sign as r²SCAN+rVV10."}], "notes": ["With 1 Cl, 1 of the surface's own O has changed site. That state's energy includes this, on which the methods can differ much.", "Around the vacancy, 1 of the surface's own O has changed site. That state's energy includes this, on which the methods can differ much.", "The energies of leaving and removal are to the vacancy at the atom's own site. Adding the energy of healing gives them once its neighbours have moved."], "states": {"about": "All of these are r²SCAN+rVV10's, unless a key names another method. An atom's number is its place in the cell, and a bonded neighbour is any atom within about 1.3 times the sum of the covalent radii. A slab's gap and edges are those of the whole thin slab at its k-points, surface states and underside included, so they aren't the material's own. Where a molecule has no bound empty level, its LUMO is a state of its box. The dipole is the whole cell's, and is positive where its positive end is on top. Numbers differ from state to state. Positions are those of the reacting atom, its ligands and their bonded neighbours, or of the atoms around a vacancy, with the vacuum along +z.", "each": [{"state": "the starting surface", "formula": "Al₃₆O₃₆F₃₆", "other_starts_relaxed_by_dft_lie_higher_by_eV": [0.05, 0.17, 0.21], "bonded_neighbours_Å": {"Al1": "F51 1.67, F59 1.93, F38 1.97, F57 2.10, O92 1.83, O83 1.92"}, "bonds_that_tie_it_to_the_surface_Å": {"Al1": [1.83, 1.92, 1.93, 1.97, 2.1]}, "bader_charges_e": {"Al1": 2.63}, "gap_eV": {"r²SCAN+rVV10": 4.72, "HSE06-D3(BJ)": 5.81}, "band_edges_from_the_vacuum_eV": {"r²SCAN+rVV10": {"highest_filled": -8.17, "lowest_empty": -3.46}, "HSE06-D3(BJ)": {"highest_filled": -9.03, "lowest_empty": -3.23}}, "dipole_e_Å": -0.18, "positions_Å": "Al1 8.30 4.44 13.32; F38 10.25 4.76 13.24; F51 8.59 3.05 14.20; F57 8.59 6.01 14.68; F59 6.50 4.71 13.95; O83 7.48 3.70 11.75; O92 8.21 5.95 12.31"}, {"state": "the surface with 1 Cl on its Al atom and 1 F fewer", "formula": "Al₃₆O₃₆ClF₃₅", "other_starts_relaxed_by_dft_lie_higher_by_eV": [0.15, 0.18, 0.24, 0.26, 0.39, 0.55, 0.75], "bonded_neighbours_Å": {"Al1": "O91 1.83, O82 1.93, F58 1.92, F51 1.97, F56 1.98, Cl108 2.18"}, "bonds_that_tie_it_to_the_surface_Å": {"Al1": [1.83, 1.92, 1.93, 1.97, 1.98]}, "ligands'_bonds_to_metal_atoms_Å": ["Cl: Cl108–Al1 2.18"], "rise_from_its_starting_place_Å": 0.01, "bader_charges_e": {"Al1": 2.6, "Cl108": -0.81}, "gap_eV": {"r²SCAN+rVV10": 4.67, "HSE06-D3(BJ)": 5.77}, "band_edges_from_the_vacuum_eV": {"r²SCAN+rVV10": {"highest_filled": -8.23, "lowest_empty": -3.55}, "HSE06-D3(BJ)": {"highest_filled": -9.09, "lowest_empty": -3.32}}, "dipole_e_Å": -0.22, "positions_Å": "Al1 8.34 4.43 13.33; F51 10.28 4.73 13.19; F56 8.63 5.88 14.65; F58 6.53 4.64 13.94; O82 7.51 3.67 11.75; O91 8.22 5.93 12.29; Cl108 8.75 2.64 14.50"}, {"state": "HCl", "formula": "HCl", "bonded_neighbours_Å": {"H1": "Cl2 1.28"}, "bader_charges_e": {"H1": 0.29, "Cl2": -0.29}}, {"state": "HF", "formula": "HF", "bonded_neighbours_Å": {"H1": "F2 0.92"}, "bader_charges_e": {"H1": 0.72, "F2": -0.72}}, {"state": "the surface without its Al atom and 3 F", "formula": "Al₃₅O₃₆F₃₃", "other_starts_relaxed_by_dft_lie_higher_by_eV": [0.07, 0.2, 0.29, 0.48], "bonded_neighbours_Å": {"F53": "Al2 1.87, Al7 2.02, Al22 2.11", "F55": "Al20 1.65", "O79": "Al6 1.68, Al22 1.73", "F37": "Al30 1.81, Al2 2.04", "Al22": "O79 1.73, O78 1.76, O81 1.82, O70 1.88, F53 2.11", "Al2": "O77 1.79, O100 1.83, O98 1.85, F53 1.87, F37 2.04", "Al30": "O94 1.76, O83 1.76, F37 1.81, F41 1.97, F54 2.11", "Al7": "O77 1.74, O97 1.76, O70 1.77, O83 1.82, F53 2.02"}, "gap_eV": {"r²SCAN+rVV10": 4.29, "HSE06-D3(BJ)": 5.41}, "dipole_e_Å": -0.19, "positions_Å": "Al2 20.20 7.27 13.61; Al7 21.09 7.03 10.95; Al22 18.78 5.18 10.91; Al30 23.31 5.81 12.74; F37 21.96 6.26 13.87; F53 20.14 5.91 12.34; F55 18.23 4.63 14.16; O79 19.24 3.65 11.57"}, {"state": "AlF₂Cl", "formula": "AlClF₂", "bonded_neighbours_Å": {"Al1": "F2 1.63, F3 1.63, Cl4 2.06"}, "bader_charges_e": {"Al1": 2.55, "F2": -0.87, "F3": -0.87, "Cl4": -0.81}, "homo_lumo_gap_eV": {"r²SCAN+rVV10": 6.95, "HSE06-D3(BJ)": 7.63}, "positions_Å": "Al1 8.05 7.89 8.24; F2 7.26 8.00 6.82; F3 8.28 6.42 8.90; Cl4 8.73 9.58 9.19"}, {"state": "AlF₃", "formula": "AlF₃", "bonded_neighbours_Å": {"Al1": "F4 1.63, F3 1.63, F2 1.63"}, "bader_charges_e": {"Al1": 2.6, "F4": -0.87}}, {"state": "the surface without its Al atom and 3 F, with its other metal atoms free to change sites", "formula": "Al₃₅O₃₆F₃₃", "other_starts_relaxed_by_dft_lie_higher_by_eV": [0.17, 0.2, 0.35, 0.63, 0.95, 1.04], "bonded_neighbours_Å": {"Al34": "F50 1.65, O79 1.75, O88 1.78, O98 1.83", "F50": "Al34 1.65", "O88": "Al34 1.78, Al7 1.92, Al2 2.00, Al22 2.03", "O79": "Al34 1.75, Al6 1.76, Al22 1.91", "Al2": "O77 1.76, O98 1.86, O88 2.00, F54 1.80, F37 1.88", "F37": "Al30 1.85, Al2 1.88", "Al20": "F40 1.66, O81 1.78, O86 1.79, O98 1.84", "Al30": "O83 1.74, O94 1.74, F37 1.85, F41 1.93, F55 2.10"}, "gap_eV": {"r²SCAN+rVV10": 4.68, "HSE06-D3(BJ)": 5.76}, "dipole_e_Å": -0.18}, {"state": "(AlF₂Cl)₂", "formula": "Al₂Cl₂F₄", "bonded_neighbours_Å": {"Al1": "F2 1.63, F3 1.80, F7 1.80, Cl4 2.06", "Al5": "F6 1.63, F7 1.80, F3 1.80, Cl8 2.06"}, "bader_charges_e": {"Al1": 2.58, "Al5": 2.58, "F7": -0.9, "Cl8": -0.81}}, {"state": "SiCl₄", "formula": "SiCl₄", "bonded_neighbours_Å": {"Si1": "Cl3 2.02, Cl2 2.02, Cl5 2.02, Cl4 2.02"}, "bader_charges_e": {"Si1": 3.03}}, {"state": "SiFCl₃", "formula": "SiCl₃F", "bonded_neighbours_Å": {"Si1": "F2 1.57, Cl3 2.01, Cl4 2.01, Cl5 2.01"}, "bader_charges_e": {"Si1": 3.14, "F2": -0.86}}]}, "run_times": ["r²SCAN+rVV10 relaxation in our DFT code, with the learned potential PET-MAD choosing the steps, 25 runs (104 to 108 atoms): 40 to 246 s each on 16 vCPUs (AMD EPYC, AMD EPYC 9755, Intel Xeon, Intel Xeon 6975P-C).", "r²SCAN+rVV10 single point in our DFT code, with a search for lower electronic states, 25 runs (104 to 108 atoms): 45 to 262 s each on 16 vCPUs (AMD EPYC, AMD EPYC 9755, Intel Xeon).", "search for low forms with the learned potential PET-MAD and D3(BJ), 9 runs (104 to 108 atoms): 659 to 4,035 s each on 16 vCPUs (AMD EPYC, Intel Xeon).", "search for low forms with the learned potential PET-MAD and D3(BJ) (108 atoms): 3,454 s on 32 vCPUs (AMD EPYC).", "rev-vdW-DF2 single point in our DFT code, with a search for lower electronic states, 4 runs (104 to 108 atoms): 74 to 81 s each on 16 vCPUs (AMD EPYC 9755, Intel Xeon).", "RPBE single point in our DFT code, with a search for lower electronic states, 4 runs (104 to 108 atoms): 29 to 44 s each on 16 vCPUs (AMD EPYC, AMD EPYC 9755).", "HSE06-D3(BJ) single point in our DFT code, with a search for lower electronic states, 3 runs (104 to 108 atoms): 12 to 19 s each on one H100.", "ωB97M-V single point in our DFT code, with a search for lower electronic states, 3 runs (104 to 108 atoms): 28 to 35 s each on one H100.", "HSE06-D3(BJ) single point in our DFT code, with a search for lower electronic states (108 atoms): 182 s on 16 vCPUs (AMD EPYC).", "ωB97M-V single point in our DFT code, with a search for lower electronic states (108 atoms): 413 s on 16 vCPUs (AMD EPYC).", "search for a molecule's low forms with the learned potential OrbMol-v2, 7 runs (2 to 7 atoms): 9 to 26 s each on 8 vCPUs (AMD EPYC).", "r²SCAN+rVV10 relaxation of a molecule in our DFT code, with the learned potential OrbMol-v2 choosing the steps, 7 runs (2 to 8 atoms): 12 to 20 s each on 16 vCPUs (AMD EPYC).", "r²SCAN+rVV10 single point of a molecule in our DFT code, with a search for lower electronic states, 7 runs (2 to 8 atoms): 29 to 42 s each on 8 vCPUs (AMD EPYC).", "rev-vdW-DF2 single point of a molecule in our DFT code, with a search for lower electronic states, 7 runs (2 to 8 atoms): 18 to 26 s each on 8 vCPUs (AMD EPYC).", "RPBE single point of a molecule in our DFT code, with a search for lower electronic states, 7 runs (2 to 8 atoms): 9 to 14 s each on 8 vCPUs (AMD EPYC).", "HSE06-D3(BJ) single point of a molecule in our DFT code, with a search for lower electronic states, 6 runs (2 to 5 atoms): 17 to 28 s each on 8 vCPUs (AMD EPYC).", "ωB97M-V single point of a molecule in our DFT code, with a search for lower electronic states, 6 runs (2 to 5 atoms): 59 to 99 s each on 8 vCPUs (AMD EPYC).", "HSE06-D3(BJ) single point of a molecule in our DFT code, with a search for lower electronic states (8 atoms): 12 s on one H200.", "ωB97M-V single point of a molecule in our DFT code, with a search for lower electronic states (8 atoms): 16 s on one H200."]}